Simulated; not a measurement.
{"formula": "Nb2S9", "space_group": "P-1", "property": "electronic permittivity and Born charges", "method": {"name": "HSE06 perturbation theory, with the ions held, on the structure from r²SCAN+rVV10", "program": "dft", "known_error": "In our tests of HSE06 on 19 crystals without moments, the electronic permittivity was typically 2% from the measured one, and at worst 35% too low."}, "notes": ["The indices and the reflectance, at normal incidence, hold well below the gap and above the vibrations, and the polarisability is by Clausius and Mossotti's relation. A single permittivity is a mean over directions, and the single index and the reflectance follow from the mean electronic permittivity. The principal indices are listed lowest first, and the birefringence is their spread.", "Tensors have x along a and y in the plane of a and b, and a Born tensor is that of the atom at its site's listed position, with a row for each direction of the field. An element's sites are numbered in the structure's order.", "The structure's stability wasn't tested in HSE06.", "The remaining notes are on the crystal's structure and ground state.", "The gap in r²SCAN+rVV10 is typically 20 to 30% too narrow, by our tests."], "caution": "Some of these results are doubtful; see the notes after them.", "values": {"electronic_permittivity": 5.99, "refractive_index": 2.45, "principal_refractive_indices": [2.169, 2.349, 2.782], "birefringence": 0.613, "reflectance_below_the_gap": 0.176, "electronic_polarisability_Å3_per_formula_unit": 36.7, "electronic_permittivity_tensor": [[6.25, 0.61, 0.87], [0.61, 5.74, 1.13], [0.87, 1.13, 5.97]], "born_charges_e": [{"site": "Nb1", "mean": 1.37, "tensor": [[0.98, 0.65, 0.34], [0.56, 1.76, 1.02], [0.37, 0.84, 1.38]]}, {"site": "Nb2", "mean": 1.66, "tensor": [[1.48, 0.26, 0.42], [0, 1.25, 0.97], [0.38, 1.0, 2.23]]}, {"site": "S1", "mean": 0.06, "tensor": [[0.06, -0.02, 0.19], [0.25, -0.11, -0.59], [0.34, -0.41, 0.22]]}, {"site": "S2", "mean": -0.31, "tensor": [[-0.28, 0.01, 0.05], [0.23, -0.44, 0.04], [-0.23, 0.16, -0.21]]}, {"site": "S3", "mean": -0.52, "tensor": [[-0.55, -0.18, 0.07], [0.06, -0.35, -0.48], [-0.15, -0.24, -0.67]]}, {"site": "S4", "mean": 0.05, "tensor": [[0.37, -0.81, 0.13], [-0.71, 0.3, -0.2], [0.19, -0.13, -0.51]]}, {"site": "S5", "mean": -0.47, "tensor": [[0.01, -0.42, -0.72], [-0.66, -0.81, 0.12], [-0.58, -0.08, -0.61]]}, {"site": "S6", "mean": -0.34, "tensor": [[-0.25, -0.07, -0.22], [0.39, -0.52, -0.19], [-0.57, -0.1, -0.25]]}, {"site": "S7", "mean": -0.49, "tensor": [[-0.41, 0.21, -0.39], [-0.37, -0.65, -0.37], [-0.35, -0.77, -0.41]]}, {"site": "S8", "mean": -0.11, "tensor": [[-0.02, -0.11, 0.02], [-0.34, -0.09, 0.15], [0.19, 0.04, -0.21]]}, {"site": "S9", "mean": -0.91, "tensor": [[-1.39, 0.48, 0.11], [0.58, -0.36, -0.48], [0.41, -0.33, -0.97]]}]}, "structure": {"cell": {"a": 7.793, "b": 8.143, "c": 7.886, "alpha": 98.66, "beta": 91.12, "gamma": 94.31}, "sites": [["Nb", "2i", 0.0921, 0.1371, 0.1006], ["Nb", "2i", 0.4133, 0.3958, 0.3591], ["S", "2i", 0.0087, 0.5847, 0.7934], ["S", "2i", 0.0323, 0.8592, 0.1928], ["S", "2i", 0.0916, 0.3104, 0.4102], ["S", "2i", 0.1781, 0.0031, 0.8114], ["S", "2i", 0.2301, 0.4304, 0.084], ["S", "2i", 0.3503, 0.6933, 0.4632], ["S", "2i", 0.3978, 0.0927, 0.2061], ["S", "2i", 0.4258, 0.3343, 0.6635], ["S", "2i", 0.4398, 0.7371, 0.8947]], "relaxed_in": "r²SCAN+rVV10", "starting_structure": "a guess, made by putting other elements into another crystal's structure, and relaxing or resizing it with learned potentials"}, "ground_state": {"method": "r²SCAN+rVV10", "program": "dft", "energy_above_hull_meV_per_atom": 26, "magnetic_order": "none"}, "notes_on_the_results": {"notes": ["Where the gap without exact exchange is narrow or closed, as it is here, HSE06's electronic permittivity can be far off."]}, "run_times": {"this_property": ["HSE06 single point (22 atoms, 3×3×3 k-mesh): 36 s on 16 vCPUs (AMD EPYC).", "HSE06 DFPT permittivity and Born charges with their ground state (22 atoms, 3×3×3 k-mesh, further k-points of its own for the field's response): 2.9 min on 32 vCPUs (AMD EPYC).", "Together these used 1.7 vCPU-hours."]}}